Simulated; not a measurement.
{"formula": "SrO2", "space_group": "C2/c", "property": "Seebeck coefficient against doping and temperature", "of": {"carriers": "holes"}, "method": {"name": "Boltzmann equation at a constant relaxation time, on HSE06's bands with spin–orbit coupling, as our own script fitted them to its levels and r²SCAN's", "program": "The DFT code and BoltzTraP2 26.3.1", "known_error": "In our only tests with gaps over 1 eV in r²SCAN, on three oxides and TiCoSb, whose gaps reach 2.2 eV, it fell short of all 14 measured coefficients, typically by a third."}, "notes": ["BoltzTraP2 interpolated the bands from 657 k-points that symmetry leaves distinct, and misses further points near the edges by about 1 meV.", "Each mass is that of one parabolic band with as many holes and the same conductivity or Seebeck coefficient.", "The values without an axis are for grains of all orientations side by side. In so low a symmetry the axes are the conductivity's principal ones, which are found anew at each doping and temperature.", "While one sign of carrier conducts, the coefficient depends on how the relaxation time changes with energy, and not on its length. The second set of values has scattering in proportion to the density of states, which in doped crystals missed measurements by more, nearly always falling short, and sometimes had the wrong sign.", "Doping only moves the Fermi level in the static crystal's bands, which is crude at 10²¹ per cm³. Phonon drag and polarons are left out, and whether the crystal can be so doped or so heated isn't calculated.", "The remaining notes are on the crystal's structure and ground state.", "The gap in r²SCAN is typically 20 to 30% too narrow, by our tests."], "caution": "Some of these results are doubtful; see the notes after them.", "values": {"net_doping_per_cm3": [1e+18, 1e+19, 1e+20, 1e+21], "seebeck_coefficient_microvolt_per_K": {"300 K": [767, 569, 372, 184], "600 K": [853, 655, 457, 262], "900 K": [895, 696, 498, 301]}, "seebeck_coefficient_with_scattering_by_density_of_states_microvolt_per_K": {"300 K": [709, 510, 314, 127], "600 K": [797, 599, 401, 206], "900 K": [853, 655, 457, 261]}, "seebeck_coefficient_by_axis_microvolt_per_K": {"best conducting": {"300 K": [765, 566, 369, 180], "600 K": [846, 648, 450, 254], "900 K": [888, 690, 491, 294]}, "second": {"300 K": [770, 572, 376, 193], "600 K": [869, 670, 472, 278], "900 K": [908, 710, 512, 314]}, "third": {"300 K": [775, 577, 380, 193], "600 K": [866, 668, 470, 275], "900 K": [909, 711, 513, 315]}}, "conductivity_over_relaxation_time_1e18_per_ohm_m_s": {"300 K": [0.0093, 0.093, 0.92, 8.6], "600 K": [0.0063, 0.063, 0.63, 6.0], "900 K": [0.0047, 0.047, 0.47, 4.5]}, "conductivity_over_relaxation_time_by_axis_1e18_per_ohm_m_s": {"best conducting": {"300 K": [0.02, 0.2, 2.0, 18], "600 K": [0.013, 0.13, 1.3, 12], "900 K": [0.0094, 0.094, 0.93, 9.0]}, "second": {"300 K": [0.0041, 0.041, 0.41, 3.8], "600 K": [0.0031, 0.031, 0.31, 3.0], "900 K": [0.0025, 0.025, 0.25, 2.4]}, "third": {"300 K": [0.0038, 0.038, 0.38, 3.6], "600 K": [0.0028, 0.028, 0.28, 2.7], "900 K": [0.0023, 0.023, 0.23, 2.2]}}, "fermi_level_below_the_valence_band_top_eV": {"300 K": [-0.17, -0.11, -0.05, 0.02], "600 K": [-0.4, -0.28, -0.16, -0.04], "900 K": [-0.66, -0.48, -0.3, -0.12]}, "conductivity_mass_in_electron_masses": {"300 K": [3.0, 3.0, 3.1, 3.3], "600 K": [4.5, 4.5, 4.5, 4.7], "900 K": [6.0, 6.0, 6.0, 6.2]}, "seebeck_mass_in_electron_masses": {"300 K": [8.3, 8.3, 8.3, 8.3], "600 K": [8.1, 8.1, 8.1, 8.0], "900 K": [7.5, 7.5, 7.5, 7.4]}, "highest_power_factor_over_relaxation_time_1e10_W_per_m_K2_s": {"300 K": 29, "600 K": 41, "900 K": 41}, "doping_at_that_power_factor_per_cm3": {"300 K": 1e+21, "600 K": 1e+21, "900 K": 1e+21}, "seebeck_coefficient_at_that_power_factor_microvolt_per_K": {"300 K": 184, "600 K": 262, "900 K": 301}, "gap_of_these_bands_eV": 5.17}, "structure": {"cell": {"a": 7.45, "b": 3.738, "c": 7.242, "beta": 119.56}, "sites": [["Sr", "4e", 0, 0.1773, 0.25], ["O", "8f", 0.171, 0.3242, 0.0245]], "relaxed_in": "r²SCAN", "starting_structure": "a calculated one from the Open Quantum Materials Database"}, "ground_state": {"method": "r²SCAN", "program": "dft", "energy_above_hull_meV_per_atom": 0, "magnetic_order": "none"}, "notes_on_the_results": {"notes": ["The bands are r²SCAN's, corrected by a fit to HSE06's own levels at 69 k-points. Near the edges the fit misses a point that is left out of it by about 5 meV, on average.", "The bands have a gap of 5.17 eV, against a gap of 3.64 eV in r²SCAN with spin–orbit coupling.", "Within 0.3 eV of their top, the valence bands have maxima at a point near k = (0.45, 0.36, −0.62) (4 valleys), at Γ (one valley, 0.12 eV lower), at a point near k = (0.99, 0.27, 0) (2 valleys, 0.15 eV lower) and at the zone-boundary point k = (0.5, 0.5, −0.5) (2 valleys, 0.16 eV lower). Here k is in the reciprocal axes of the conventional cell. Valleys with a barrier of under 15 meV between them count as one.", "The highest power factor is sought among the dopings of 10¹⁷ to 10²¹ per cm³ that give the coefficient the carriers' own sign, and leave the Fermi level within 0.5 eV of the gap. At 300, 600 and 900 K it is still rising at one of those limits."]}, "run_times": {"this_property": ["r²SCAN+SOC single point with band energies, 5 runs (6 atoms, 108 k-points): from 10 s (bands at 67 k-points) to 25 s (bands at 271 k-points) on 16 vCPUs (Intel Xeon), summing to 71 s.", "r²SCAN+SOC single point with band energies, 2 runs (6 atoms, 108 k-points): 23 s (bands at 12 k-points) and 26 s (bands at 21 k-points) on 4 vCPUs (Intel Xeon).", "Gaussian-process model of a hybrid's correction to the bands, 3 runs: 2 to 3 s each on 4 vCPUs (AMD EPYC), summing to 8 s.", "HSE06+SOC single point with band energies, 2 runs (6 atoms, 60 k-points, light settings): 29 s (bands at 20 k-points) and 42 s (bands at 28 k-points) on 16 vCPUs (Intel Xeon).", "BoltzTraP2, band interpolation and Boltzmann transport (6 atoms, 6 bands, 657 irreducible k-points): 11 s on 4 vCPUs (AMD EPYC).", "BoltzTraP2, band interpolation and search for valleys (6 atoms, 6 bands, 657 irreducible k-points): 9 s on 4 vCPUs (AMD EPYC).", "Together these used 43 vCPU-minutes."]}}